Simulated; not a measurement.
{"subject": "Diffusion of Cl in place of Co, with one Co vacancy, along the coincidence interface of Si-terminated CoSi2(111) with Ta-terminated WC-type TaN(0001)", "series": ["Vacancies, alone or with a guest, diffusing along the coincidence interface of Si-terminated CoSi2(111) with Ta-terminated WC-type TaN(0001), in which the moving element changes", "Diffusion of Cl in place of Co, with one Co vacancy, along interfaces of CoSi2 (fluorite), in which the liner or cap changes"], "method": "Plane-wave PAW r²SCAN, at a cutoff of 510 eV, with no spin–orbit coupling, zero-point energy, tunnelling or entropy. The periodic cell has 189 sites and one defect, 9.9 Å from its images. Its size is fixed, as are the atoms at its second interface, 15.5 Å away through the CoSi2 and 11.0 Å on the other side. The perfect crystal's cell has 96 sites, and meshes that are about as dense. The perfect crystal's lowest form was also relaxed in r²SCAN in a cell of 324 sites. That changes its lowest energy by -0.16 eV in r²SCAN, and the segregation energies count from there. PBEsol and RPBE take r²SCAN's change. The perfect crystal's barriers are still the smaller cell's. A learned potential proposed the defect's forms and the hops between them, some of several atoms at once, from 4.5 Å into the CoSi2, where heights are negative, to 1.0 Å beyond the interface. The guest wasn't tried on the sites of the TaN or inside that, where it may lie lower. An optimiser of ours then relaxed on r²SCAN's forces the forms that might be lowest, and the forms and saddles of the lowest routes, aiming at 0.03 eV/Å, on 4 k-points and with a Gaussian smearing of 0.25 eV. Those runs had no spin. It passed by those of the host's hops that the potential, corrected by the case's DFT results, put about 0.3 eV or more under their route's top. For some lesser hop it found only a path that stays under the route's top, and no saddle. Hops in which atoms pass from site to site in a ring round the cell, or that take an antisite about half its width from the rest of the defect, were left out. Each relaxed hop was traced from end to end, in steps that move no atom by more than about 1 Å, so a short one may have no points but its ends and its top. No frequencies were calculated. Each energy is a single point on 24 k-points, with a search for lower electronic states, extrapolated from a smearing of 0.15 eV. There the program solves a few k-points and interpolates to the rest, and the search's trials take a coarser mesh. The other methods are such single points on r²SCAN's deciding structures, on 24 k-points, scaled to their own volume of CoSi2: PBEsol (480 eV, lengths × 0.9993) and RPBE (480 eV, lengths × 1.0144). Lengths, charges and moments are r²SCAN's. A route is a chain of hops that carries Cl on without end, at least partly along the named direction, and its migration barrier is its highest point over that defect's lowest form. A guest and its vacancy or extra atom travel together, within about half the cell's width, so routes on which they part are left out. Of the host's atoms only Co was sent from site to site, so forms and routes with antisites weren't sought, though any that turned up count. They could raise or lower the barrier. Each migration barrier counts from the lowest state in its own cell, so where the interface binds the mover it can have a higher one than the crystal and still carry more.", "known_errors": "In random cases without a gap, a second search, twice as hard and on another potential, changed the easiest direction's value by 0.03 eV on average (2% of the mean value), and by over 0.1 eV in 4 of 32, and the other direction's by 0.02 eV on average (1% of the mean value), and by over 0.1 eV in 3 of 32. In tests, mostly of metals' grain boundaries, a new search in a cell of about twice the area changed the easiest direction's value by 0.15 eV on average (8% of the mean value), and by over 0.1 eV in 7 of 12, and the other direction's by 0.13 eV on average (6% of the mean value), and by over 0.1 eV in 3 of 11. One ordered boundary or interface at 0 K isn't a real one, which is more disordered and has many routes. ", "lab_check": "This sort missed its lab check, of activation energies along wires' interfaces. Differences between liners or caps were off by 0.39 eV, or 128% of their measured size. Real liners and caps are often amorphous, and ours are crystals.", "clean_interface": {"method": "r²SCAN", "surface_cells_of_wire_and_partner": [7, 12], "angle_between_their_shortest_lattice_vectors_deg": 10.9, "wire_strain_percent": 0, "partner_principal_strains_percent": [-2.2, -2.2], "wire_thickness_A": 15.5, "partner_thickness_A": 11.0, "wire_atoms_in_a_full_layer": 21, "wire_atoms_added_at_the_interface": 0, "wires_outer_layers": [{"atoms": 21, "spacing_from_the_partners_first_layer_A": 2.78}], "pairs_across_the_interface": {"Co-N": {"shortest_A": 3.96}, "Co-Ta": {"shortest_A": 2.75, "within_3.55_A": {"pairs_per_nm2": 21.0, "mean_A": 3.06}}, "Si-N": {"shortest_A": 3.57}, "Si-Ta": {"shortest_A": 2.42, "within_3.37_A": {"pairs_per_nm2": 25.7, "mean_A": 2.79}}}, "a_layer_of_the_wire": "It has 3 planes, over which its values are means. The outermost plane is 2.15 Å from the partner's first layer.", "work_of_separation_J_m2": 3.88, "work_of_parting_one_layer_within_the_wire_J_m2": 2.96, "found_by": "learned potentials' searches over translations and the number of the wire's formula units, with the lowest forms relaxed in r²SCAN. The orientation and termination were chosen, and the interface was kept sharp."}, "doubts": ["Some of these results are doubtful; see the notes after them."], "in_the_perfect_crystal": [{"defect": "Cl in place of Co, with one Co vacancy", "searched": {"PET-MAD": {"starts": 104, "forms": 29, "paths": 305}, "r²SCAN": {"forms": 4, "paths": 5, "further_tops_looked_at": 3}}, "forms": [{"form": "A", "Cl": {"neighbours_A": {"Si": [2.46, 2.46, 2.59, 2.59, 2.59, 2.6, 2.79, 2.79]}, "next_atom_beyond_those_A": 3.57, "Voronoi_volume_A3": 15.3, "from_the_nearest_Co_site_A": 0.24, "Bader_charge_e": -0.9}, "emptiest_Co_site_before_it_was_emptied": {"neighbours_A": {"Si": [2.3, 2.3, 2.3, 2.3, 2.3, 2.3, 2.3, 2.3]}, "next_atom_beyond_those_A": 3.76, "Voronoi_volume_A3": 10.6}, "nearest_atom_to_that_site_now_A": 1.92, "Cl_to_that_A": 4.0, "over_the_lowest_form_eV": {"r²SCAN": 0.0}}, {"form": "B", "Cl": {"neighbours_A": {"Si": [2.21, 2.41, 2.42, 2.66, 2.74, 2.84]}, "next_atom_beyond_those_A": 2.92, "Voronoi_volume_A3": 15.4, "from_the_nearest_Co_site_A": 0.58, "Bader_charge_e": -0.98}, "emptiest_Co_site_before_it_was_emptied": {"neighbours_A": {"Si": [2.3, 2.3, 2.3, 2.3, 2.3, 2.3, 2.3, 2.3]}, "next_atom_beyond_those_A": 3.76, "Voronoi_volume_A3": 10.6}, "nearest_atom_to_that_site_now_A": 1.95, "Cl_to_that_A": 4.14, "host_atoms_well_off_their_sites": 1, "over_the_lowest_form_eV": {"r²SCAN": 1.51}}, {"form": "C", "Cl": {"neighbours_A": {"Si": [2.14], "Co": [2.19]}, "next_atom_beyond_those_A": 2.72, "Voronoi_volume_A3": 17.4, "from_the_nearest_Co_site_A": 1.86, "Bader_charge_e": -0.8}, "antisites": ["Si on Co, 3.8 Å from the empty site"], "atoms_between_sites": ["Cl", "Co"], "element_of_the_empty_site": "Co", "emptiest_Co_site_before_it_was_emptied": {"neighbours_A": {"Si": [2.3, 2.3, 2.3, 2.3, 2.3, 2.3, 2.3, 2.3]}, "next_atom_beyond_those_A": 3.76, "Voronoi_volume_A3": 10.6}, "nearest_atom_to_that_site_now_A": 0.04, "Cl_to_that_A": 2.73, "host_atoms_well_off_their_sites": 2, "over_the_lowest_form_eV": {"r²SCAN": 1.89}}, {"form": "D", "Cl": {"neighbours_A": {"Si": [2.22, 2.53, 2.53, 2.69, 2.76, 2.81, 2.95], "Co": [2.93]}, "next_atom_beyond_those_A": 3.27, "Voronoi_volume_A3": 16.9, "from_the_nearest_Co_site_A": 0.41, "Bader_charge_e": -0.88}, "antisites": ["Si on Co, 2.3 Å from the empty site"], "atoms_between_sites": ["Co"], "element_of_the_empty_site": "Si", "emptiest_Co_site_before_it_was_emptied": {"neighbours_A": {"Si": [2.3, 2.3, 2.3, 2.3, 2.3, 2.3, 2.3, 2.3]}, "next_atom_beyond_those_A": 3.76, "Voronoi_volume_A3": 10.6}, "nearest_atom_to_that_site_now_A": 0.23, "Cl_to_that_A": 3.4, "host_atoms_well_off_their_sites": 2, "over_the_lowest_form_eV": {"r²SCAN": 2.41}}], "main_hops": [{"hop": 1, "between_forms": ["C", "D"], "atoms_that_move_A": [["Cl", 1.76]], "Cl_at_the_top": {"neighbours_A": {"Si": [2.14]}, "next_atom_beyond_those_A": 2.68, "Voronoi_volume_A3": 17.8, "Bader_charge_e": -0.85}, "top_over_its_two_ends_eV": {"r²SCAN": [0.55, 0.03]}, "top_over_the_lowest_form_eV": {"r²SCAN": 2.44}}, {"hop": 2, "between_forms": ["A", "B"], "atoms_that_move_A": [["Co", 2.5]], "Co_at_the_top": {"neighbours_A": {"Si": [2.12, 2.12, 2.14, 2.26]}, "next_atom_beyond_those_A": 2.71, "Voronoi_volume_A3": 13.4, "Bader_charge_e": -0.84}, "top_over_its_two_ends_eV": {"r²SCAN": [2.72, 1.21]}, "top_over_the_lowest_form_eV": {"r²SCAN": 2.72}}], "lowest_route_in_any_direction": {"hops_in_a_repeat": 22, "repeat_A": 3.76, "highest_hop": 2, "migration_barrier_eV": {"r²SCAN": 2.72, "PBEsol": 2.62, "RPBE": 2.36}}}], "at_the_interface": [{"defect": "Cl in place of Co, with one Co vacancy", "searched": {"PET-MAD": {"starts": 482, "forms": 359, "paths": 552}, "r²SCAN": {"forms": 56, "paths": 34, "further_tops_looked_at": 18}}, "forms": [{"form": "A", "Cl": {"height_A": -0.77, "neighbours_A": {"Ta": [2.38, 2.49, 2.71], "Si": [2.65, 2.72, 2.75, 2.88]}, "next_atom_beyond_those_A": 3.05, "Voronoi_volume_A3": 16.7, "from_the_nearest_Co_site_A": 1.47, "Bader_charge_e": -0.83}, "antisites": ["Si on Co, 3.9 Å from the empty site"], "atoms_between_sites": ["Cl"], "element_of_the_empty_site": "Co", "emptiest_Co_site_before_it_was_emptied": {"height_A": -1.35, "neighbours_A": {"Si": [2.24, 2.26, 2.34, 2.35, 2.43, 2.52, 2.56], "Ta": [2.79]}, "next_atom_beyond_those_A": 2.99, "Voronoi_volume_A3": 12.5}, "nearest_atom_to_that_site_now_A": 0.44, "Cl_to_that_A": 3.15, "host_atoms_well_off_their_sites": 1, "over_the_lowest_form_eV": {"r²SCAN": 0.0}}, {"form": "B", "Cl": {"height_A": -0.9, "neighbours_A": {"Si": [2.39], "Ta": [2.43, 2.51]}, "next_atom_beyond_those_A": 2.85, "Voronoi_volume_A3": 16.8, "from_the_nearest_Co_site_A": 1.02, "Bader_charge_e": -0.85}, "emptiest_Co_site_before_it_was_emptied": {"height_A": -1.8, "neighbours_A": {"Si": [2.15, 2.22, 2.26, 2.27, 2.32, 2.33, 2.34]}, "next_atom_beyond_those_A": 3.0, "Voronoi_volume_A3": 11.2}, "nearest_atom_to_that_site_now_A": 0.87, "Cl_to_that_A": 3.61, "host_atoms_well_off_their_sites": 1, "over_the_lowest_form_eV": {"r²SCAN": 0.02}}, {"form": "C", "Cl": {"height_A": -0.54, "neighbours_A": {"Ta": [2.3, 2.4, 2.49], "Si": [2.51, 2.86], "Co": [2.66]}, "next_atom_beyond_those_A": 3.03, "Voronoi_volume_A3": 16.1, "from_the_nearest_Co_site_A": 1.53, "Bader_charge_e": -0.82}, "antisites": ["Si on Co, 2.3 Å from the empty site"], "atoms_between_sites": ["Cl"], "element_of_the_empty_site": "Si", "emptiest_Co_site_before_it_was_emptied": {"height_A": -1.35, "neighbours_A": {"Si": [2.24, 2.26, 2.34, 2.35, 2.43, 2.52, 2.56], "Ta": [2.79]}, "next_atom_beyond_those_A": 2.99, "Voronoi_volume_A3": 12.5}, "nearest_atom_to_that_site_now_A": 0.59, "Cl_to_that_A": 3.58, "host_atoms_well_off_their_sites": 1, "over_the_lowest_form_eV": {"r²SCAN": 0.06}}, {"form": "D", "Cl": {"height_A": -0.98, "neighbours_A": {"Si": [2.47, 2.8, 2.89, 3.02], "Ta": [2.47, 2.55, 3.08], "Co": [2.99]}, "next_atom_beyond_those_A": 3.1, "Voronoi_volume_A3": 17.5, "from_the_nearest_Co_site_A": 1.74, "Bader_charge_e": -0.81}, "antisites": ["Cl on Si, 2.2 Å from the empty site"], "atoms_between_sites": ["Si", "Si"], "element_of_the_empty_site": "Co", "emptiest_Co_site_before_it_was_emptied": {"height_A": -1.46, "neighbours_A": {"Si": [2.27, 2.28, 2.33, 2.33, 2.37, 2.46, 2.47], "Ta": [2.82]}, "next_atom_beyond_those_A": 3.24, "Voronoi_volume_A3": 12.4}, "nearest_atom_to_that_site_now_A": 0.74, "Cl_to_that_A": 2.53, "host_atoms_well_off_their_sites": 1, "over_the_lowest_form_eV": {"r²SCAN": 0.61}}, {"form": "E", "Cl": {"height_A": -0.54, "neighbours_A": {"Ta": [2.31, 2.39, 2.45], "Si": [2.57, 2.88], "Co": [2.76]}, "next_atom_beyond_those_A": 3.08, "Voronoi_volume_A3": 16.2, "from_the_nearest_Co_site_A": 1.07, "Bader_charge_e": -0.81}, "emptiest_Co_site_before_it_was_emptied": {"height_A": -1.46, "neighbours_A": {"Si": [2.27, 2.28, 2.33, 2.33, 2.37, 2.46, 2.47], "Ta": [2.82]}, "next_atom_beyond_those_A": 3.24, "Voronoi_volume_A3": 12.4}, "nearest_atom_to_that_site_now_A": 0.79, "Cl_to_that_A": 3.56, "host_atoms_well_off_their_sites": 1, "over_the_lowest_form_eV": {"r²SCAN": 0.64}}, {"form": "F", "Cl": {"height_A": -0.8, "neighbours_A": {"Ta": [2.43, 2.53, 2.6], "Si": [2.54]}, "next_atom_beyond_those_A": 2.89, "Voronoi_volume_A3": 18.7, "from_the_nearest_Co_site_A": 1.89, "Bader_charge_e": -0.81}, "antisites": ["Si on Co, 4.0 Å from the empty site"], "atoms_between_sites": ["Cl", "Co", "Si"], "element_of_the_empty_site": "Co", "emptiest_Co_site_before_it_was_emptied": {"height_A": -1.46, "neighbours_A": {"Si": [2.27, 2.28, 2.33, 2.33, 2.37, 2.46, 2.47], "Ta": [2.82]}, "next_atom_beyond_those_A": 3.24, "Voronoi_volume_A3": 12.4}, "nearest_atom_to_that_site_now_A": 0.21, "Cl_to_that_A": 2.97, "host_atoms_well_off_their_sites": 2, "over_the_lowest_form_eV": {"r²SCAN": 1.69}}, {"form": "G", "Cl": {"height_A": -0.7, "neighbours_A": {"Ta": [2.38, 2.49, 2.51], "Si": [2.66, 2.92], "Co": [2.75]}, "next_atom_beyond_those_A": 3.09, "Voronoi_volume_A3": 17.6, "from_the_nearest_Co_site_A": 1.91, "Bader_charge_e": -0.83}, "emptiest_Co_site_before_it_was_emptied": {"height_A": -1.46, "neighbours_A": {"Si": [2.27, 2.28, 2.33, 2.33, 2.37, 2.46, 2.47], "Ta": [2.82]}, "next_atom_beyond_those_A": 3.24, "Voronoi_volume_A3": 12.4}, "nearest_atom_to_that_site_now_A": 0.73, "Cl_to_that_A": 2.95, "host_atoms_well_off_their_sites": 2, "over_the_lowest_form_eV": {"r²SCAN": 2.01}}], "main_hops": [{"hop": 1, "between_forms": ["F", "D"], "atoms_that_move_A": [["Co", 2.7], ["Si", 0.94]], "Co_at_the_top": {"height_A": -0.94, "neighbours_A": {"Si": [2.14, 2.19, 2.47], "Cl": [2.28], "Ta": [2.45]}, "next_atom_beyond_those_A": 2.74, "Voronoi_volume_A3": 13.3, "Bader_charge_e": -0.53, "moment_muB": 0.88}, "top_over_its_two_ends_eV": {"r²SCAN": [1.25, 2.32]}, "top_over_the_lowest_form_eV": {"r²SCAN": 2.93}}, {"hop": 2, "between_forms": ["G", "E"], "atoms_that_move_A": [["Co", 2.56], ["Cl", 1.55], ["Si", 0.87]], "Cl_at_the_top": {"height_A": -0.66, "neighbours_A": {"Co": [2.17], "Ta": [2.38, 2.45, 2.49]}, "next_atom_beyond_those_A": 2.75, "Voronoi_volume_A3": 16.4, "Bader_charge_e": -0.86}, "top_over_its_two_ends_eV": {"r²SCAN": [0.96, 2.32]}, "top_over_the_lowest_form_eV": {"r²SCAN": 2.96}}], "lowest_route_along_[-101]": {"hops_in_a_repeat": 28, "repeat_A": {"[-101]": 1.88, "[1-21]": 9.76}, "highest_hop": 2, "migration_barrier_eV": {"r²SCAN": 2.96, "PBEsol": 2.77, "RPBE": 2.55}}, "lowest_route_along_[1-21]": {"hops_in_a_repeat": 28, "repeat_A": {"[-101]": 1.88, "[1-21]": 9.76}, "highest_hop": 2, "migration_barrier_eV": {"r²SCAN": 2.96, "PBEsol": 2.77, "RPBE": 2.55}}}], "result": {"in the perfect crystal": {"migration_barrier_eV": {"r²SCAN": 2.72, "PBEsol": 2.62, "RPBE": 2.36}}, "along [-101]": {"migration_barrier_eV": {"r²SCAN": 2.96, "PBEsol": 2.77, "RPBE": 2.55}}, "along [1-21]": {"migration_barrier_eV": {"r²SCAN": 2.96, "PBEsol": 2.77, "RPBE": 2.55}}, "segregation_energy_eV_negative_if_bound": {"r²SCAN": -1.31, "PBEsol": -1.51, "RPBE": -1.28}, "easiest_top_over_the_lowest_state_in_the_perfect_crystal_eV": {"r²SCAN": 1.65, "PBEsol": 1.26, "RPBE": 1.27}, "easiest_direction_less_the_perfect_crystal_eV": {"r²SCAN": 0.24, "PBEsol": 0.15, "RPBE": 0.19}, "agreement": "The methods agree on the sign. In r²SCAN, PBEsol and RPBE the migration barrier is higher along the interface. They span 0.09 eV, or 38% of the largest.", "with_the_segregation_energy_counted": {"about": "That difference plus the segregation energy is the change in the activation energy of the flux that this defect carries, while it's dilute and in equilibrium with the perfect crystal. A strongly bound one soon fills its sites, and then gains less. Another defect may carry more.", "easiest_direction_less_the_perfect_crystal_eV": {"r²SCAN": -1.07, "PBEsol": -1.36, "RPBE": -1.09}, "agreement": "The methods agree on the sign. In r²SCAN, PBEsol and RPBE that flux has a lower activation energy along the interface. They span 0.29 eV, or 21% of the largest."}, "log10_rates": {"about": "The common logarithm of (kT/h) exp(−E/kT), per second, with that migration barrier as E. The prefactor is assumed, and entropies and correlation are left out, so it may be off by a few powers of ten. It's for a defect that is already there.", "at_100_C": {"easiest direction": {"r²SCAN": -27.1, "PBEsol": -24.5, "RPBE": -21.5, "spread": 5.6}, "perfect crystal": {"r²SCAN": -23.8, "PBEsol": -22.5, "RPBE": -19.0, "spread": 4.8}}, "at_400_C": {"easiest direction": {"r²SCAN": -9.0, "PBEsol": -7.6, "RPBE": -5.9, "spread": 3.1}, "perfect crystal": {"r²SCAN": -7.2, "PBEsol": -6.5, "RPBE": -4.5, "spread": 2.7}}}}, "structures": {"of": "Cl in place of Co, with one Co vacancy, at the interface, relaxed in r²SCAN", "cell_A": [[9.3964, 3.255, 0.0], [-7.5171, 6.51, 0.0], [-0.1639, 0.9145, 26.5371]], "interface_at_z_A": 13.27, "symbols": "Si Si Si Si Si Si Si Si Si Si Si Si Si Si N N N N N N N N N N N N Ta Ta Ta Ta Ta Ta Ta Ta Ta Ta Ta Ta Co Co Co Co Co Co Co Si Si Si Si Si Si Si Si Si Si Si Si Si Si Si Si Si Si Si Si Si Si Si Si Si Si Si Si Si Si Si Si Si Si Si Si Si Si Si Si Si Si Si Si Si Si Si Si Si Si Si Si Si Si Si Si Ta Ta Ta Ta Ta Ta Ta Ta Ta Ta Ta Ta N N N N N N N N N N N N Ta Ta Ta Ta Ta Ta Ta Ta Ta Ta Ta Ta N N N N N N N N N N N N Ta Ta Ta Ta Ta Ta Ta Ta Ta Ta Ta Ta Co Co Co Co Co Co Co Co Co Co Co Co Co Co Co Co Co Co Co Co Co Co Co Co Co Co Cl", "lowest_form_A": [[1.67, 10.32, 25.23], [-2.22, 3.85, 25.54], [-4.14, 7.26, 25.21], [1.7, 3.81, 25.21], [-0.37, 7.23, 25.24], [5.19, 3.73, 25.2], [3.33, 7.01, 25.23], [7.32, 3.99, 0.1], [-3.95, 4.06, 0.1], [1.69, 0.74, 0.13], [-0.13, 4.01, 0.1], [-2.02, 7.27, 0.14], [3.58, 4.04, 0.13], [1.71, 7.27, 0.1], [3.73, 4.38, 21.62], [-0.01, 7.63, 21.68], [0.94, 4.9, 21.61], [1.87, 2.2, 21.62], [-2.83, 8.19, 21.63], [-1.88, 5.46, 21.58], [-0.97, 2.74, 21.58], [-4.71, 6.03, 21.6], [5.61, 6.57, 21.57], [6.53, 3.84, 21.6], [1.85, 9.8, 21.67], [2.8, 7.1, 21.67], [5.26, 4.99, 23.02], [1.55, 8.18, 23.33], [2.44, 5.46, 23.11], [3.42, 2.76, 23.17], [-1.25, 8.77, 23.11], [-0.32, 5.97, 23.08], [0.57, 3.22, 23.02], [-3.07, 6.56, 23.03], [-2.21, 3.84, 23.08], [8.09, 4.4, 23.07], [-5.94, 7.06, 23.11], [4.4, 7.66, 23.07], [-0.28, 9.35, 25.7], [5.3, 6.03, 25.63], [-5.94, 5.94, 25.7], [-0.35, 2.76, 25.63], [-2.2, 6.02, 25.65], [3.42, 2.76, 26.13], [1.46, 6.03, 25.7], [-5.82, 5.08, 1.58], [-0.18, 1.82, 1.57], [-2.05, 5.09, 1.57], [3.58, 1.82, 1.79], [1.7, 5.09, 1.58], [-0.17, 8.35, 1.58], [5.46, 5.1, 1.57], [1.67, 9.41, 3.15], [-2.06, 2.91, 3.14], [-3.94, 6.16, 3.14], [1.69, 2.91, 3.15], [-0.16, 6.14, 3.15], [5.47, 2.92, 3.15], [3.58, 6.19, 3.14], [-3.95, 3.98, 4.65], [-5.84, 7.22, 4.68], [-0.19, 3.97, 4.65], [-2.06, 7.23, 4.68], [3.58, 3.97, 4.68], [1.69, 7.22, 4.65], [7.33, 3.98, 4.65], [3.57, 8.31, 6.17], [-0.2, 1.8, 6.17], [-2.07, 5.05, 6.2], [3.57, 1.8, 6.18], [1.7, 5.05, 6.2], [-0.19, 8.29, 6.22], [5.45, 5.05, 6.22], [-2.11, 2.88, 7.72], [-3.96, 6.12, 7.68], [1.67, 2.87, 7.71], [-0.19, 6.09, 7.7], [5.48, 2.89, 7.7], [3.58, 6.09, 7.71], [1.68, 9.36, 7.71], [-3.93, 3.94, 9.32], [-5.83, 7.21, 9.09], [-0.22, 3.93, 9.26], [-2.12, 7.2, 9.12], [3.57, 3.96, 9.28], [1.73, 7.19, 9.19], [7.31, 3.93, 9.31], [-0.19, 1.77, 10.7], [-2.03, 4.93, 10.77], [3.54, 1.8, 10.72], [1.66, 4.8, 10.7], [-0.31, 8.27, 10.76], [5.45, 5.01, 10.83], [3.54, 8.19, 10.72], [-1.97, 2.63, 12.22], [-4.2, 6.04, 12.3], [1.7, 2.67, 12.26], [-1.92, 6.91, 12.16], [5.21, 2.85, 12.18], [3.63, 6.25, 12.18], [1.83, 9.61, 12.31], [5.34, 4.95, 14.16], [1.56, 8.16, 14.41], [2.47, 5.47, 14.36], [3.42, 2.81, 14.34], [-1.25, 8.75, 14.4], [-0.34, 6.01, 14.39], [0.55, 3.34, 14.4], [-3.11, 6.6, 14.48], [-2.2, 3.9, 14.37], [8.12, 4.38, 14.37], [-5.94, 7.12, 14.27], [4.4, 7.66, 14.35], [3.74, 4.41, 15.77], [-0.02, 7.64, 15.88], [0.91, 4.93, 15.86], [1.87, 2.23, 15.8], [-2.82, 8.22, 15.86], [-1.88, 5.49, 15.88], [-0.98, 2.76, 15.84], [-4.71, 6.02, 15.84], [5.62, 6.57, 15.79], [6.56, 3.86, 15.81], [1.88, 9.82, 15.82], [2.82, 7.09, 15.84], [5.31, 4.94, 17.23], [1.56, 8.19, 17.3], [2.49, 5.48, 17.27], [3.43, 2.77, 17.26], [-1.26, 8.74, 17.29], [-0.32, 6.02, 17.3], [0.61, 3.3, 17.28], [-3.15, 6.57, 17.3], [-2.21, 3.85, 17.27], [8.13, 4.39, 17.27], [-5.96, 7.11, 17.26], [4.37, 7.65, 17.27], [3.74, 4.39, 18.71], [-0.01, 7.65, 18.75], [0.93, 4.93, 18.73], [1.87, 2.22, 18.72], [-2.84, 8.2, 18.73], [-1.89, 5.47, 18.73], [-0.96, 2.76, 18.72], [-4.72, 6.02, 18.72], [5.62, 6.56, 18.71], [6.56, 3.85, 18.71], [1.86, 9.81, 18.74], [2.8, 7.1, 18.74], [5.3, 4.93, 20.15], [1.55, 8.18, 20.24], [2.49, 5.47, 20.19], [3.43, 2.76, 20.19], [-1.27, 8.72, 20.19], [-0.32, 6.01, 20.19], [0.61, 3.3, 20.16], [-3.15, 6.56, 20.17], [-2.21, 3.84, 20.16], [8.12, 4.38, 20.18], [-5.97, 7.1, 20.19], [4.36, 7.65, 20.18], [1.7, 7.25, 2.34], [7.33, 4.0, 2.34], [-3.93, 4.0, 2.34], [1.66, 0.72, 2.37], [-0.18, 3.99, 2.34], [-2.02, 7.24, 2.38], [3.58, 4.03, 2.37], [3.58, 6.14, 5.43], [1.67, 9.38, 5.44], [-2.08, 2.89, 5.43], [-3.95, 6.15, 5.42], [1.69, 2.89, 5.43], [-0.18, 6.13, 5.44], [5.47, 2.89, 5.44], [5.45, 5.03, 8.57], [3.59, 8.25, 8.47], [-0.25, 1.77, 8.47], [-2.09, 5.05, 8.53], [3.6, 1.82, 8.48], [1.68, 5.03, 8.53], [-0.19, 8.24, 8.58], [7.24, 3.73, 11.79], [-3.81, 3.87, 11.81], [-5.81, 7.15, 11.3], [-0.19, 3.88, 11.64], [3.47, 4.08, 11.8], [0.93, 6.71, 12.5]], "top_of_the_easiest_route_A": [[1.67, 10.32, 25.23], [-2.22, 3.85, 25.54], [-4.14, 7.26, 25.21], [1.7, 3.81, 25.21], [-0.37, 7.23, 25.24], [5.19, 3.73, 25.2], [3.33, 7.01, 25.23], [7.32, 3.99, 0.1], [-3.95, 4.06, 0.1], [1.69, 0.74, 0.13], [-0.13, 4.01, 0.1], [-2.02, 7.27, 0.14], [3.58, 4.04, 0.13], [1.71, 7.27, 0.1], [3.73, 4.38, 21.62], [-0.01, 7.63, 21.68], [0.94, 4.9, 21.61], [1.87, 2.2, 21.62], [-2.83, 8.19, 21.63], [-1.88, 5.46, 21.58], [-0.97, 2.74, 21.58], [-4.71, 6.03, 21.6], [5.61, 6.57, 21.57], [6.53, 3.84, 21.6], [1.85, 9.8, 21.67], [2.8, 7.1, 21.67], [5.26, 4.99, 23.02], [1.55, 8.18, 23.33], [2.44, 5.46, 23.11], [3.42, 2.76, 23.17], [-1.25, 8.77, 23.11], [-0.32, 5.97, 23.08], [0.57, 3.22, 23.02], [-3.07, 6.56, 23.03], [-2.21, 3.84, 23.08], [8.09, 4.4, 23.07], [-5.94, 7.06, 23.11], [4.4, 7.66, 23.07], [-0.28, 9.35, 25.7], [5.3, 6.03, 25.63], [-5.94, 5.94, 25.7], [-0.35, 2.76, 25.63], [-2.2, 6.02, 25.65], [3.42, 2.76, 26.13], [1.46, 6.03, 25.7], [-5.8, 5.14, 1.57], [-0.16, 1.88, 1.56], [-2.03, 5.15, 1.56], [3.6, 1.91, 1.78], [1.71, 5.15, 1.58], [-0.16, 8.41, 1.58], [5.47, 5.16, 1.56], [1.69, 9.49, 3.13], [-2.04, 3.0, 3.12], [-3.91, 6.24, 3.13], [1.71, 3.0, 3.12], [-0.13, 6.23, 3.14], [5.5, 3.0, 3.13], [3.61, 6.28, 3.11], [-3.9, 4.13, 4.62], [-5.79, 7.37, 4.65], [-0.14, 4.13, 4.62], [-2.01, 7.39, 4.65], [3.62, 4.12, 4.65], [1.72, 7.38, 4.63], [7.37, 4.15, 4.63], [3.63, 8.47, 6.09], [-0.14, 1.98, 6.15], [-2.02, 5.25, 6.21], [3.61, 1.98, 6.15], [1.74, 5.22, 6.14], [-0.14, 8.45, 6.2], [5.5, 5.24, 6.14], [-2.01, 3.18, 7.66], [-3.82, 6.41, 7.7], [1.74, 3.09, 7.65], [-0.15, 6.34, 7.69], [5.48, 3.06, 7.65], [3.65, 6.34, 7.64], [1.8, 9.57, 7.64], [-3.9, 4.24, 9.24], [-5.71, 7.47, 9.15], [-0.08, 4.21, 9.13], [-2.07, 7.47, 9.37], [3.58, 4.23, 9.21], [1.82, 7.42, 9.01], [7.4, 4.1, 8.69], [0.19, 2.06, 10.72], [-2.15, 5.38, 10.87], [3.62, 2.21, 10.68], [1.59, 5.48, 10.75], [-0.18, 9.36, 10.78], [5.09, 5.53, 10.62], [3.47, 8.68, 10.57], [-0.32, 4.65, 12.27], [-4.25, 5.64, 12.26], [1.73, 3.22, 12.2], [-0.35, 7.15, 12.3], [5.34, 3.14, 12.16], [3.26, 6.79, 12.25], [1.87, 9.81, 12.25], [5.3, 4.87, 14.3], [1.53, 8.1, 14.26], [2.5, 5.4, 14.37], [3.4, 2.7, 14.24], [-1.28, 8.66, 14.38], [-0.34, 5.94, 14.5], [0.58, 3.3, 14.44], [-3.15, 6.5, 14.43], [-2.21, 3.84, 14.42], [8.11, 4.36, 14.42], [-5.98, 7.06, 14.32], [4.38, 7.61, 14.44], [3.74, 4.35, 15.8], [-0.01, 7.62, 15.86], [0.93, 4.89, 15.9], [1.86, 2.18, 15.82], [-2.85, 8.15, 15.83], [-1.92, 5.44, 15.91], [-0.98, 2.73, 15.88], [-4.73, 5.99, 15.86], [5.62, 6.52, 15.86], [6.53, 3.81, 15.84], [1.86, 9.76, 15.8], [2.78, 7.05, 15.83], [5.3, 4.9, 17.26], [1.54, 8.15, 17.28], [2.48, 5.44, 17.29], [3.42, 2.73, 17.26], [-1.28, 8.7, 17.28], [-0.33, 5.99, 17.32], [0.61, 3.27, 17.3], [-3.16, 6.54, 17.3], [-2.22, 3.81, 17.31], [8.12, 4.35, 17.28], [-5.98, 7.07, 17.27], [4.35, 7.61, 17.29], [3.73, 4.36, 18.72], [-0.01, 7.63, 18.75], [0.92, 4.91, 18.74], [1.86, 2.19, 18.73], [-2.84, 8.17, 18.73], [-1.9, 5.45, 18.74], [-0.96, 2.73, 18.73], [-4.73, 6.0, 18.73], [5.61, 6.54, 18.73], [6.55, 3.82, 18.73], [1.86, 9.78, 18.74], [2.79, 7.08, 18.74], [5.3, 4.91, 20.16], [1.54, 8.17, 20.24], [2.49, 5.46, 20.19], [3.42, 2.75, 20.19], [-1.27, 8.71, 20.19], [-0.32, 6.0, 20.2], [0.61, 3.28, 20.17], [-3.15, 6.55, 20.17], [-2.22, 3.83, 20.17], [8.12, 4.36, 20.18], [-5.98, 7.08, 20.19], [4.36, 7.64, 20.18], [1.72, 7.33, 2.33], [7.36, 4.08, 2.33], [-3.91, 4.08, 2.33], [1.69, 0.79, 2.36], [-0.16, 4.06, 2.32], [-2.0, 7.3, 2.37], [3.6, 4.11, 2.36], [3.61, 6.3, 5.38], [1.71, 9.56, 5.42], [-2.02, 3.08, 5.41], [-3.89, 6.31, 5.42], [1.73, 3.04, 5.4], [-0.15, 6.3, 5.42], [5.52, 3.05, 5.42], [5.55, 5.3, 8.48], [3.7, 8.54, 8.38], [-0.15, 2.04, 8.51], [-1.99, 5.28, 8.62], [3.64, 2.08, 8.46], [1.76, 5.26, 8.44], [-0.15, 8.45, 8.63], [7.35, 5.13, 10.52], [-5.51, 7.5, 11.56], [-2.65, 7.41, 12.01], [3.52, 4.51, 11.77], [1.46, 7.81, 11.19], [-2.41, 2.3, 12.61]]}, "notes_on_the_results": {"doubts": ["For Cl in place of Co, with one Co vacancy, at the interface: its lowest form has an atom on another element's site, and might come apart. Such forms weren't sought systematically, so other cells may have one that was missed. The relaxed hops of its routes don't pass that form, so its barriers assume equilibrium between the forms, and leaving it may take more.", "For Cl in place of Co, with one Co vacancy, at the interface: its route along [-101] passes a form with an atom on another element's site, and such routes weren't sought systematically.", "For Cl in place of Co, with one Co vacancy, at the interface: its route along [1-21] passes a form with an atom on another element's site, and such routes weren't sought systematically.", "For Cl in place of Co, with one Co vacancy, in the perfect crystal: its route in any direction passes a form with an atom on another element's site, and such routes weren't sought systematically.", "At the interface a lone Co vacancy's lowest route passes through antisites in r²SCAN. Those weren't sought systematically beside the guest, so the guest's barrier may be too high, and its values don't compare with that vacancy's."]}, "run_times": ["search for forms and paths on the learned potential PET-MAD (188 atoms): 12,692 s on 16 vCPUs (AMD EPYC).", "r²SCAN relaxations of forms, paths and saddles in the DFT code, 30 runs (188 atoms): 17 to 422 s each on one H100.", "force constants on the learned potential PET-MAD, from which DFT's optimiser starts, 27 runs (188 atoms): 76 to 599 s each on 8 vCPUs (AMD EPYC, Intel Xeon).", "search for forms and paths on the learned potential PET-MAD, 22 runs (95 to 188 atoms): 5 to 4,259 s each on 8 vCPUs (AMD EPYC, Intel Xeon).", "r²SCAN single point, with a search for lower electronic states, in the DFT code, 11 runs (188 to 324 atoms): 70 to 108 s each on one H100.", "PBEsol stresses of the perfect crystal, for its lattice, in the DFT code (3 atoms): 6 s on 16 vCPUs (AMD EPYC).", "PBEsol single point, with a search for lower electronic states, in the DFT code, 4 runs (188 atoms): 31 to 35 s each on one H100.", "RPBE stresses of the perfect crystal, for its lattice, in the DFT code (3 atoms): 6 s on 16 vCPUs (AMD EPYC).", "RPBE single point, with a search for lower electronic states, in the DFT code, 4 runs (188 atoms): 31 to 65 s each on one H100.", "r²SCAN single point, with a search for lower electronic states, in the DFT code (189 atoms): 73 s on one H200.", "PBEsol single point, with a search for lower electronic states, in the DFT code (189 atoms): 31 s on one H200.", "RPBE single point, with a search for lower electronic states, in the DFT code (189 atoms): 32 s on one H200.", "r²SCAN relaxations of forms, paths and saddles in the DFT code, 9 runs (95 atoms): 189 to 1,105 s each on 8 vCPUs (AMD EPYC, Intel Xeon).", "r²SCAN single point, with a search for lower electronic states, in the DFT code, 8 runs (95 to 96 atoms): 330 to 526 s each on 8 vCPUs (AMD EPYC, AMD EPYC 9755).", "PBEsol single point, with a search for lower electronic states, in the DFT code, 3 runs (95 to 96 atoms): 219 to 356 s each on 8 vCPUs (AMD EPYC, AMD EPYC 9755).", "RPBE single point, with a search for lower electronic states, in the DFT code, 3 runs (95 to 96 atoms): 174 to 302 s each on 8 vCPUs (AMD EPYC, AMD EPYC 9755, Intel Xeon).", "r²SCAN relaxation (95 atoms): 104 s on 8 vCPUs (AMD EPYC 9755).", "r²SCAN relaxation (323 atoms): 13 s on one H100."]}